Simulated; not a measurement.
{"material": "amorphous Ta₅₀Bi₂₆Nb₂₄ oxide", "nominal_atomic_percent": {"Bi": 8.02, "Nb": 7.41, "O": 69.14, "Ta": 15.43}, "how_its_cells_were_made": "The learned potential PET-MAD-S 1.6 cooled 6 melts of about 99 atoms (starting temperature 4200 to 4400 K) at 93 to 98 K/ps, with its pressure corrected to DFT's, to 45% of their starting temperature, and then to 300 K in a few ps. VASP, in r²SCAN+rVV10 without spin, then relaxed each glass's atoms and volume at 0 K. Springs kept the hot anions from pairing. So fast a quench leaves more disorder than a real glass has, and the composition may really crystallise or unmix.", "cell": "Number 3 of 6. One cell's values scatter about the glass's.", "atoms_in_the_cell": {"Bi": 8, "Nb": 8, "O": 72, "Ta": 16}, "structure": {"method": "A learned potential's quench, last relaxed in r²SCAN+rVV10 by our DFT code.", "cubic_cell_side_angstrom": 11.687, "positions_angstrom": {"Bi": [[1.66, 5.49, 1.13], [1.37, 9.89, 8.15], [3.45, 7.11, 4.95], [8.7, 8.8, 0.62], [8.82, 5.82, 2.82], [7.23, 5.25, 11.18], [4.83, 1.32, 7.92], [6.93, 1.2, 11.57]], "Nb": [[9.76, 8.6, 6.58], [2.46, 0.78, 1.63], [0.31, 3.96, 9.35], [10.82, 11.36, 2.49], [7.75, 11.08, 8.67], [6.33, 4.52, 6.95], [7.26, 7.58, 8.58], [10.44, 0.32, 6.47]], "O": [[7.06, 1.76, 2.04], [0.42, 11.49, 7.05], [10.4, 3.6, 8.4], [5.43, 11.5, 0.32], [10.51, 1.68, 2.24], [5.89, 8.95, 8.67], [8.66, 3.38, 11.49], [8.55, 6.26, 9.55], [5.23, 6.08, 0.63], [10.95, 6.18, 2.36], [8.45, 2.72, 4.28], [4.53, 8.26, 6.33], [9.56, 10.4, 5.91], [11.2, 8.68, 7.63], [5.83, 1.34, 4.49], [4.25, 10.93, 5.72], [11.34, 4.03, 4.57], [8.32, 9.23, 8.03], [0.58, 1.98, 9.45], [1.56, 2.36, 2.63], [0.57, 10.77, 9.91], [3.64, 2.19, 9.41], [2.97, 10.63, 1.14], [3.39, 7.19, 9.0], [3.25, 1.83, 4.88], [0.08, 9.82, 3.13], [2.4, 11.37, 3.4], [6.46, 4.11, 5.21], [4.51, 8.89, 11.26], [2.24, 4.28, 4.96], [0.49, 11.67, 1.16], [8.77, 7.05, 7.23], [6.38, 0.68, 9.27], [9.56, 8.27, 2.49], [9.38, 10.78, 1.62], [8.07, 10.61, 10.37], [9.27, 0.35, 8.01], [3.15, 5.31, 2.7], [6.4, 7.16, 10.33], [6.29, 6.45, 7.54], [8.16, 4.5, 7.45], [4.82, 3.62, 3.32], [10.39, 2.12, 6.01], [8.36, 6.43, 0.86], [6.78, 9.11, 1.32], [2.47, 8.93, 4.47], [5.58, 2.89, 11.39], [11.21, 5.7, 9.42], [10.81, 5.76, 6.64], [3.99, 1.47, 2.35], [1.25, 4.39, 7.55], [1.23, 7.93, 2.07], [10.27, 7.92, 4.93], [11.58, 3.82, 11.41], [2.09, 6.51, 6.71], [9.8, 3.9, 2.35], [10.64, 0.51, 4.3], [3.0, 3.83, 0.55], [4.62, 5.11, 9.85], [2.79, 6.74, 11.61], [6.43, 10.94, 7.12], [3.54, 10.61, 8.29], [4.25, 4.84, 7.09], [3.89, 8.52, 2.19], [6.87, 4.5, 2.36], [6.03, 3.03, 7.97], [5.51, 6.66, 3.62], [2.17, 1.28, 11.5], [10.44, 1.28, 11.37], [5.08, 10.71, 2.98], [0.78, 6.66, 4.5], [2.2, 4.51, 9.75]], "Ta": [[0.69, 5.24, 5.72], [9.69, 5.4, 8.15], [10.19, 2.96, 0.66], [4.88, 9.81, 7.27], [4.35, 7.14, 10.7], [10.28, 2.55, 4.05], [4.28, 0.22, 4.18], [3.97, 3.52, 10.67], [2.94, 3.17, 3.66], [5.09, 9.88, 1.17], [0.47, 0.71, 10.8], [2.33, 9.4, 2.67], [11.3, 7.78, 3.25], [2.93, 5.5, 8.17], [6.67, 2.74, 3.51], [5.12, 5.42, 2.41]]}}, "density": {"method": "The volume that VASP's r²SCAN+rVV10 gave after the learned potential's quench.", "known_error": "It was 4% from the measured density (root mean square) in 45 oxide glasses and dense films.", "g_per_cm3": 6.72}, "thermal_conductivity": {"method": "Calculated by the harmonic theory of Allen and Feldman, in r²SCAN+rVV10 without spin, by our plane-wave PAW DFT code. That relaxed the cell's atoms again at its volume, to 0.003 eV/Å, and found its force constants by perturbation theory, at 500 eV and Γ. They were interpolated to 4×4×4 wavevectors, with the long-ranged forces of the Born charges. A mode's diffusivity sums its couplings to the others by the heat flux, and we gave that sum's delta function a Gaussian's standard deviation of 0.98 meV, which is four spacings of the lower half of the modes. The modes have Bose–Einstein statistics, and the structure is frozen at every temperature. Anharmonicity, the long free paths of sound waves, any electrons' heat and a film's interfaces are left out.", "known_error": "It usually reads low, and it failed its check on films. For about 55 bulk oxide glasses at room temperature, it gave a median 0.8 of the measured value, and 0.65 to 1.1 for eight in ten. About a quarter of those were measured as diffusivities, which we multiplied by our own heat capacities. For 19 oxide and nitride films the median was 0.8 too, but that range was 0.5 to 1.6, and it predicted the changes between one laboratory's films no better than assuming none. In–Zn and In–Ga–Zn oxides read 0.45 to 0.75, and no oxide of Hf or Zr could be checked. Other temperatures are nearly unchecked, and the cold values can be much lower still, as Si₃N₄'s was at 100 K.", "cautions": ["Some of these results are doubtful; see the notes after them."], "at_300_k_w_per_m_k": 0.544, "along_x_y_and_z_at_300_k_w_per_m_k": [0.55, 0.573, 0.508], "by_temperature_w_per_m_k": {"100 K": 0.298, "150 K": 0.391, "200 K": 0.457, "250 K": 0.507, "300 K": 0.544, "400 K": 0.592, "500 K": 0.62, "600 K": 0.638}, "notes_on_the_results": {"cautions": ["In this cell, some interpolated modes away from Γ are imaginary, and are left out."]}}, "dielectric_response": {"method": "Perturbation theory in r²SCAN+rVV10 by our DFT code, on a shifted 2×2×2 mesh, with the ions' part from the harmonic modes at Γ. One soft mode can dominate that part in a cell.", "known_error": "These weren't themselves checked against measurements. In 356 oxide cells both constants were a median 2% above those of a method in VASP, whose static constant erred by about 25% against measured oxides. That one was 1.6 to 1.8 times too high for five of nine films with much La or Zr, and only 0.4 to 0.6 of the four highest measured constants, those of Nb₂O₅, SrTa₂O₆, LaLuO₃ and a bismuth borate.", "electronic_dielectric_constant": 4.29, "static_dielectric_constant": 19.4, "mean_born_charges_e": {"Bi": 4.39, "Nb": 5.74, "O": -2.44, "Ta": 5.92}}, "run_times": ["r²SCAN+rVV10 relaxation, perturbation theory with a field and Allen–Feldman sums in our DFT code (104 atoms): 924 s on 16 vCPUs (AMD EPYC)."]}